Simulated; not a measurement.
{"formula": "TlRu2(P2O7)2", "space_group": "P-1", "property": "refractive index and optical absorption", "method": {"name": "r²SCAN by independent particles, moved to HSE06's gap, without excitons, local fields, phonons or spin–orbit coupling", "program": "dft", "known_error": "Our tests don't cover a spectrum that fails its checks."}, "notes": ["Optical spectrum by independent particles, in the DFT code with r²SCAN, without excitons, local fields, phonons or spin–orbit coupling. Every transition is moved up by 0.94 eV, which makes the least direct gap 1.05 eV, as in HSE06. That is also its band gap.", "The remaining notes are on the crystal's structure and ground state.", "The ground state's band edges weren't searched for again with spin–orbit coupling, so its gap with that may be too wide. The ground state's two gaps alone don't show whether spin–orbit coupling has inverted the bands.", "The magnetic orders were compared without spin–orbit coupling, which is strong on Ru, and can change which is lowest.", "r²SCAN can choose the wrong magnetic order, or give one to a crystal that really has none."], "caution": "Some of these results are doubtful; see the notes after them.", "values": {"refractive_index_at_589_nm": null, "onset_of_direct_absorption_at_1_per_μm_eV": null}, "structure": {"cell": {"a": 4.814, "b": 7.267, "c": 7.903, "alpha": 91.07, "beta": 92.34, "gamma": 105.42}, "sites": [["Tl", "1a", 0, 0, 0], ["Ru", "1b", 0, 0, 0.5], ["Ru", "1e", 0.5, 0.5, 0], ["P", "2i", 0.0272, 0.618, 0.751], ["P", "2i", 0.383, 0.7553, 0.3098], ["O", "2i", 0.0963, 0.8022, 0.6604], ["O", "2i", 0.1227, 0.3653, 0.0828], ["O", "2i", 0.1898, 0.5485, 0.3609], ["O", "2i", 0.1981, 0.8963, 0.3137], ["O", "2i", 0.3021, 0.5568, 0.7901], ["O", "2i", 0.3647, 0.2028, 0.5633], ["O", "2i", 0.4636, 0.7384, 0.1236]], "relaxed_in": "r²SCAN", "starting_structure": "a guess, made by putting other elements into another crystal's structure, and relaxing or resizing it with learned potentials"}, "ground_state": {"method": "r²SCAN", "program": "dft", "energy_above_hull_meV_per_atom": 0, "magnetic_order": "antiferromagnetic", "kind_of_order_is_decided_in_this_method": false}, "notes_on_the_results": {"notes": ["The unshifted direct gap is under 0.15 eV. The dipoles grow as one over that gap, and a shift doesn't shrink them, so the absorption near the edge can be far too high. So none of the figures in these notes is given as a value.", "The transition across r²SCAN's least direct gap is weak: its Kane energy 2|p|²/m is 0.04 eV, as a mean over polarisations. No transition at that point up to 3.0 eV higher has a mean Kane energy of 1 eV. But absorption is strong just above that gap, from transitions at other k-points, so this one doesn't describe the edge, which is given no Kane energy.", "Averaged over polarisations, absorption reaches 1 per μm (10⁴ cm⁻¹) at 1.05 eV, which is at the band gap of 1.05 eV, and 10 per μm at 1.07 eV. At 589 nm (2.10 eV) it is 1.8 per μm.", "Some polarisation reaches 1 per μm at 1.05 eV, and at 1.17 eV all of them do, a spread of 0.12 eV. The first polarisation lies at 44° from c and the last at 42° from a, 90° apart.", "Up to 8 eV, the mean ε₂, smoothed by 0.1 eV, has 5 peaks, of which the lowest in energy and the most prominent are 13 at 1.2 eV, 1.4 at 1.7 eV, 1.3 at 2.3 eV and 1.8 at 4.0 eV.", "With the ions held, the mean permittivity is 6.19 in the static limit, for a long-wave index of 2.49 and a birefringence of 1.133. At 589 nm the mean refractive index is 1.99 (1.21 at 40° from c, 2.09 at 11° from a and 2.47 at 49° from b), with a birefringence of 1.259. That photon's energy lies above the direct gap, so the index there is the real part of a complex one, and can change fast with the wavelength. The mean index rises by 0.4857 from 656 to 486 nm, for an Abbe number of 2.1, which doesn't count, since the crystal absorbs at or near those wavelengths.", "Sunlight (AM1.5G) offers 45.7 mA/cm² above the band gap of 1.05 eV, of which a film 500 nm thick on a mirror, with no reflection at its front, absorbs 37.3. With only the radiative loss of a perfect absorber with that gap, the film's efficiency would be 25.9%.", "The shift exceeds the gap that it corrects, so the strength of the absorption near the edge is uncertain. In a magnet one shift for all transitions is crude, and those within an ion's own shell, which colour many such crystals, are missing. With Tl, spin–orbit coupling could lower the edge by anything from almost nothing to about 1.2 eV, and no value from this spectrum is corrected for that. If p, d or f levels of Tl form a band edge, spin–orbit coupling mixes them, which can brighten a weak or forbidden transition, though not one that parity forbids, and can shrink the spread between polarisations.", "HSE06 can hold up moments and open a false gap in a compound of a 4d or 5d metal that is really a metal, as many ruthenates and molybdates are.", "The remaining notes are on the crystal's structure and ground state.", "Without a U, the gap in r²SCAN of a compound with moments on an open d shell can be several times too narrow."]}, "run_times": {"this_property": ["HSE06 single point with band energies (42 atoms, 18 k-points, bands at 8 k-points, spin-polarised): 1.7 min on 32 vCPUs (Intel Xeon).", "r²SCAN single point with independent-particle optics (42 atoms, 180 k-points, 287 bands, k·p interpolation between the k-points, spin-polarised): 3.8 min on 16 vCPUs (AMD EPYC).", "r²SCAN single point with independent-particle optics (42 atoms, 180 k-points, 1 k-point for the optics, 68 empty bands, spin-polarised): 4.1 min on 16 vCPUs (Intel Xeon).", "Together these used 3.0 vCPU-hours."]}}